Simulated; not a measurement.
{"formula": "Zr5Sn3O", "space_group": "P6_3/mcm", "property": "vacancy", "of": {"defect": "O vacancy", "charge": 0}, "method": {"name": "r²SCAN supercell, relaxed in a fixed cell", "program": "dft", "known_error": "In 25 pure metals the vacancy's energy was 0.3 eV from the measured one on average and up to 1.1 eV off, and O's in twelve oxides 0.8 eV and up to 1.9; no alloy or metallic compound was checked, and of magnetic compounds only two oxides, whose O vacancies were 0.3 and 0.9 eV too high."}, "notes": ["It is in a supercell of 54 atoms that repeats every 10.2 Å.", "In the compound the chemical potential of O is at most its element's, and wherever it is lower, the vacancy costs less by as much.", "The values leave out spin–orbit coupling."], "values": {"formation_energy_with_its_atom_put_in_its_element_eV": 4.97, "the_same_with_no_atom_moved_eV": 5.09, "element_as": "O₂ molecules", "change_of_net_moment_muB": 0.0}, "structure": {"cell": {"a": 8.449, "c": 5.752}, "sites": [["Zr", "4d", "1/3", "2/3", 0], ["Zr", "6g", 0.2302, 0, 0.25], ["Sn", "6g", 0.5976, 0, 0.25], ["O", "2b", 0, 0, 0]], "relaxed_in": "r²SCAN", "starting_structure": "a calculated one from the Materials Project"}, "ground_state": {"method": "r²SCAN", "program": "dft", "energy_above_hull_meV_per_atom": 13, "magnetic_order": "none"}, "notes_on_the_results": {"notes": ["Relaxing moves the nearest atoms: 6 Zr by 0.04 Å outwards; 2 O by 0.06 Å inwards.", "A learned potential (PET-OMat) gave DFT its first guess, and found no other low minimum by pushing the atoms around this vacancy."]}, "run_times": {"this_property": ["The learned potential PET-OMat, relaxations of a supercell with a vacancy (53 atoms, 1 defect position): 41 s on 16 vCPUs (AMD EPYC).", "r²SCAN relaxation in a fixed cell, 2 runs (3×3×3 k-mesh, 5 steps): 30 s (54 atoms) and 60 s (53 atoms) on 16 vCPUs (Intel Xeon).", "r²SCAN single point, 4 runs (53 atoms): from 23 s (3×3×3 k-mesh) to 64 s (128 k-points) on 16 vCPUs (Intel Xeon), summing to 2.8 min.", "r²SCAN single point, 2 runs (18 atoms): 14 s (81 k-points) and 56 s (384 k-points) on 4 vCPUs (Intel Xeon 6975P-C).", "Together these used 84 vCPU-minutes.", "Its runs, timed or not, include those on the perfect crystal, but not any shared ones behind its element's energy."]}}